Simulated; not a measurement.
{"step": "Mo(PF3)* → Mo* + PF3*", "face": "tetragonal MoSi₂(112)", "about": "Part of a network of reactions for the thermal atomic layer deposition of MoSi2 on itself. The slab was cut from the crystal at rev-vdW-DF2's lattice (a = 3.215, c = 7.867 Å), and is 8.3 Å thick, with its lowest 57% of atoms held and Si outermost. In rev-vdW-DF2 it had the lowest surface energy of 19 endings of 9 low-index faces that aren't polar, each in its smallest cell, at chemical potentials midway between those of the film's equilibria with its two neighbouring solids. In rev-vdW-DF2's tests of this slab with Cl, CO and an adatom, a finer k-mesh than the energies' moved an energy of adsorption by up to 0.02 eV (1.8%), a wider cell (where the site was the same) by 0.03 eV (2.3%), and more held layers by 0.09 eV (7.4%), where the percentages are of those energies' mean size. Its outer atoms shift off their symmetric places, in patterns that lie within 0.02 eV a cell of one another. The film is taken to be this form of the crystal, though it may grow in another, or be amorphous.", "method": "Plane-wave PAW DFT in our DFT code. rev-vdW-DF2 made the structures and vibrations, from starts that learned potentials proposed, and r²SCAN+rVV10, optB88-vdW and RPBE are single points on those structures. optB88-vdW is close kin to rev-vdW-DF2, so their agreement shows little, and RPBE has no dispersion, so it binds large fragments too weakly. A star marks what is adsorbed. Each fragment is alone in its cell on a clean face, where a film that grows is crowded and rough. Energies are electronic, with no zero-point energy unless they say so. The slab is Mo24Si60, with its lowest 48 atoms held, in a cell of 1.24 nm² by 25 Å, with a dipole correction. Its k-mesh is 2×2 shifted for structures and 3×3 for energies, which are extrapolated from a Gaussian smearing of 0.2 eV. Each energy had a search for lower electronic states. rev-vdW-DF2's also tested for a magnet, and the other methods have spin only where it found one. Wavenumbers are with the slab held still, so by the reduced mass the stretch of a bond to one of its atoms is too low, by up to about half where that atom is much the lighter. Reactants and products are each at their lowest found, and apart, from runs that aren't among those timed here. Atoms count as bonded within 1.22 times the sum of their covalent radii plus 0.1 Å, and hollows of different stacking aren't told apart.", "search": "The learned potential PET-MAD began 18 scans and 40 guesses with the bonds half made, and refined the lowest, which it also tried at 24 other places. Another learned potential climbed from 32 copies of the lowest tops. DFT tried 2 of the lowest paths, and a lower one may exist. Moves between sites and conformers are taken to be faster than the step. One calculator jumped between all these structures, which is the likely cause of any warning on its trajectory's energy.", "known_errors": ["Against 15 barriers of small molecules on Ru, Rh, Ir and NiAl, derived from measurements (three are those of functionals that match molecular beams, one of them RPBE), the mean absolute error was 0.41 eV (46% of the mean size) in rev-vdW-DF2, 0.50 (55%) in r²SCAN+rVV10, 0.35 (39%) in optB88-vdW and 0.16 (18%) in RPBE. On average rev-vdW-DF2 put the 7 from the gas 0.56 eV (77%) too low, the 5 splittings on the surface 0.29 eV (31%) too low and the 3 recombinations 0.28 eV (22%) too high. In rev-vdW-DF2, 29 differences between them of over 0.2 eV (0.87 on average) were 58% off, and 86% had the right sign. So rev-vdW-DF2 missed our pass mark (0.2 eV and 25%, with differences under 50% off and 85% right in sign). RPBE met it. Trends between faces are barely tested. No measured case had a halogen, a precursor or a large ligand, or was on Mo or a silicide.", "In all 26 whole reactions that were checked against tabulated enthalpies (of metal halides, carbonyls and RuO₄), all four methods put the way from the gaseous precursor to the film too far uphill, by a mean 1.6 to 1.9 eV a molecule (47% to 57% of the mean size). Their spread doesn't show this error, and how it's shared among the steps is unknown.", "A random 162 steps were searched again on PET-MAD alone, about three times as hard and from another seed. In rev-vdW-DF2 its top was over 0.1 eV lower (about 14% of a typical barrier) in 24, and that much higher in 11. Only 10 of the lower ones were converged saddles that lead to the products, and those were at most 0.5 eV lower.", "As a test of the program alone, VASP made r²SCAN+rVV10 single points on the same structures for 1099 steps of smaller fragments without spin. Its barriers differed from our DFT code's by a mean 0.004 eV (0.6% of their mean size), and by at most 0.03."], "outcome": "The top is a saddle that was converged on DFT's forces, with a negative curvature along its mode. DFT relaxations from its two sides gave the structures before and after it. Those could stop at 0.05 eV/Å, so either may be a shelf and no true minimum.", "top_above_the_reactants_eV": {"rev-vdW-DF2": 1.36, "r²SCAN+rVV10": 1.59, "optB88-vdW": 1.29, "RPBE": 1.25, "range": "0.34 eV, 25% of their mean size (0.30 eV without RPBE)"}, "reaction_energy_eV": {"rev-vdW-DF2": 1.21, "r²SCAN+rVV10": 1.28, "optB88-vdW": 1.22, "RPBE": 1.43, "range": "0.22 eV, 17% of their mean size (0.07 eV without RPBE)", "signs": "agree"}, "rates": {"about": "By transition-state theory, at kT/h over the highest in free energy of the top and the two sides, with no tunnelling, diffusion or count of equivalent paths. Where two fragments meet, a constant is per site, and is to be multiplied by both coverages. The adsorbate's atoms vibrate harmonically on a rigid slab, with imaginary modes and those under 50 cm⁻¹ raised to that, which understates the entropy of what is loosely bound.", "°C": [200, 300, 400], "forward": {"rev-vdW-DF2_zero_point_change_to_the_top_eV": -0.03, "rev-vdW-DF2_prefactor_over_the_top_at_300_°C_per_s": "4.1e+13", "log10_rate_constant_per_s": {"rev-vdW-DF2": [-0.5, 1.9, 3.6], "r²SCAN+rVV10": [-3.1, -0.1, 2.0], "optB88-vdW": [-0.5, 1.9, 3.5], "RPBE": [-2.8, 0.0, 1.9], "range": [2.6, 2.0, 1.7], "range_without_RPBE": [2.6, 2.0, 1.6]}}, "backward": {"rev-vdW-DF2_zero_point_change_to_the_top_eV": -0.04, "rev-vdW-DF2_prefactor_over_the_top_at_300_°C_per_s": "1.2e+14", "log10_rate_constant_per_s": {"rev-vdW-DF2": [12.9, 13.1, 13.1], "r²SCAN+rVV10": [11.1, 11.7, 12.1], "optB88-vdW": [13.0, 13.1, 13.1], "RPBE": [13.0, 13.1, 13.1], "range": [1.9, 1.4, 1.0], "range_without_RPBE": [1.9, 1.4, 1.0]}}}, "in_rev-vdW-DF2": {"apart": {"Mo(PF3)*": "Mo to 2 Mo and 5 Si", "Mo*": "Mo to 2 Mo and 5 Si", "PF3*": "P to 1 Mo and 1 Si"}, "along_the_path": {"before": {"eV_against_the_top_on_the_structures_mesh": -1.32, "parting_Mo1–P3_Å": 2.37, "bonded": "Mo to 2 Mo and 5 Si"}, "top": {"eV_against_the_top_on_the_structures_mesh": 0.0, "parting_Mo1–P3_Å": 3.99, "bonded": "Mo to 2 Mo and 5 Si"}, "after": {"eV_against_the_top_on_the_structures_mesh": -0.07, "parting_Mo1–P3_Å": 4.39, "bonded": "Mo to 2 Mo and 5 Si"}}, "at_the_top": {"bonds_to_the_slab_Å": {"Mo1–Si(s)": [2.47, 2.48, 2.48, 2.49, 2.51], "Mo1–Mo(s)": [3.21, 3.21]}, "own_bonds_Å": {"F2–P3": 1.59, "P3–F4": 1.6, "P3–F5": 1.59}, "bader_charge_e": 0.02, "bader_charges_e": {"Mo1": 0.08, "F2": -0.8, "P3": 2.33, "F4": -0.79, "F5": -0.8}, "work_function_eV": {"clean": 4.58, "with_it": 4.69}, "d_band_centre_of_the_bonded_atoms_when_clean_eV": -0.28, "largest_move_of_a_slab_atom_Å": 0.31, "wavenumbers_cm-1": "41i 16 19 25 36 43 159 175 209 315 318 445 781 787 806", "structure_Å": "Mo1 0.00 0.00 0.71; F2 -1.09 -3.79 3.41; P3 -2.07 -2.67 2.84; F4 -2.16 -1.78 4.17; F5 -3.44 -3.46 3.03; Si(s) 0.06 0.06 -1.77; Mo(s) 2.51 -0.73 -1.16; Mo(s) -0.73 2.50 -1.16; Si(s) 1.60 1.61 -0.31; Si(s) -1.54 -1.55 -0.52; Si(s) 0.86 -2.24 0.11; Si(s) -2.24 0.85 0.10"}}, "notes": ["In RPBE the top lies below the reactants or the products, so the barrier is only the rise to the higher of those."], "run_times": ["a search for a fragment's poses with the learned potential PET-MAD (89 atoms): 699 s on 16 vCPUs (Intel Xeon).", "a search for a step's saddles with the learned potential PET-MAD (89 atoms): 2,009 s on 16 vCPUs (AMD EPYC).", "rev-vdW-DF2 search for a saddle and its ends in our DFT code, with the learned potential PET-MAD choosing the steps, 2 runs (89 atoms): 639 to 661 s each on 16 vCPUs (AMD EPYC).", "rev-vdW-DF2 relaxation of a slab in our DFT code (84 atoms): 23 s on 16 vCPUs (AMD EPYC).", "rev-vdW-DF2 single point on a slab in our DFT code, with a search for lower electronic states, 3 runs (84 to 89 atoms): 16 to 303 s each on 16 vCPUs (AMD EPYC).", "r²SCAN+rVV10 single point on a slab in our DFT code, with a search for lower electronic states, 2 runs (84 to 89 atoms): 92 to 154 s each on 16 vCPUs (AMD EPYC).", "optB88-vdW single point on a slab in our DFT code, with a search for lower electronic states, 2 runs (84 to 89 atoms): 29 to 60 s each on 16 vCPUs (AMD EPYC).", "RPBE single point on a slab in our DFT code, with a search for lower electronic states, 2 runs (84 to 89 atoms): 39 to 41 s each on 16 vCPUs (AMD EPYC).", "searches for saddles and their ends with a learned potential, and not DFT (89 atoms): 57 s on one shared H100.", "rev-vdW-DF2 force constants of an adsorbate by finite differences in our DFT code (89 atoms): 344 s on 16 vCPUs (AMD EPYC)."]}